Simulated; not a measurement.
{"film": "amorphous In–Zn oxide (In:Zn = 5:1)", "defect": "an oxygen vacancy", "method": "Plane-wave PAW DFT in VASP 6.6.1, with the potentials In_d, Ga_d_GW, Zn, O and H, at 450 eV, in a periodic amorphous cell of about 72 metal atoms, made self-consistent at the one k-point (¼, ¼, ¼). Each run begins with a rough one in PBEsol, which in a charged cell gives a BRMIX warning, as it starts from neutral atoms. Every run is a single point at a structure that r²SCAN relaxed in our DFT code, in a cell that a learned potential had quenched. A defect's structure is a minimum from a search about one site. It needn't be the lowest there, nor its charge the stable one. The cell has one defect for about 100 O, and a uniform background cancels any charge. Its O are matched to the perfect film's by the least movement, which also names any vacant site, and a distance from the defect is from the nearest of that site and its H. The O K edge is the absorption of X-rays by one O's 1s electron, in the dipole approximation, as the mean of three polarisations. The cell is made self-consistent, without spin, with a whole 1s electron or half of one taken from that O and from the cell, in the meta-GGA r²SCAN or LAK. With that density held, the empty levels are found at four special k-points. A line's energy is its level, plus the cost in total energy of the whole hole in the same functional, plus one constant for each method, which puts crystalline ZnO's highest peak at 537.6 eV, the median of seven published spectra, which span 1.1 eV. Lines are Gaussians, 1 eV wide at half height, and there are no vibrations or excitations of a second electron. Everything is for 528 to 548 eV. The edge is where the cross-section first reaches 0.25 Mb, the mean energy is weighted by it, and a peak is a maximum that stands out by 3% of the highest. An initial-state shift is the depth of r²SCAN's 1s level with no hole, less the mean in the perfect cell. For that, the levels of the half of the atoms that lie furthest from the defect are aligned with the perfect cell's. The O is the hydroxyl's, or at a vacancy the one within 4 Å whose level the vacancy changes most, up or down. It's compared with the O at the same site of the perfect film. A film's spectrum would be the mean over all its O. In, Ga and Zn count as bonded to O within 2.65, 2.35 and 2.5 Å, and to H within 2.45, 2.2 and 2.25, and H to O within 1.3.", "film's_making": "The film is modelled by 7 cubic, periodic and stoichiometric cells of 174 atoms, with no surface and no hydrogen of their own. A learned potential cooled each from a melt, at 30 K/ps from 1,900 to 700 K, at no pressure. Most compositions were cooled more slowly, but those like this one then tend to crystallise. 1 more of this film's cells was dropped for beginning to crystallise. r²SCAN relaxed the cells to zero pressure, though a cube keeps a shear stress of about 1 GPa, and aged them: it put a vacancy (neutral, and +2) or a proton at each O, or a hydride beside each metal atom, relaxed, undid that and relaxed again, and kept any form that was over 0.04 eV lower with no O–O or metal–metal bond. A wider search can still find lower ones. A sputtered or ALD film isn't made so, and its structure may differ.", "known_errors": "At three sites in r²SCAN with a whole hole, a 3×3×3 mesh in place of the four k-points changed the cross-section by 1% on average, and moved the edge and peaks by at most 0.1 eV, though a faint peak can come or go. No larger cell was tried, and no second code has repeated a spectrum.", "lab_check": "Six measured peaks of crystalline β-Ga₂O₃, In₂O₃ and Mg(OH)₂ were compared with our nearest ones. On the scale that we had fixed beforehand, from the highest peaks of ZnO and MgO, r²SCAN's with a whole hole were 1.0 eV off on average, or 30% of the peaks' spacing, which misses our bar of 15%. That matched different peaks of MgO, so after seeing the spectra we set the scale here on ZnO alone. On it the miss is 0.5 eV (15%) with a whole hole in either functional, which is no fresh test. Half a hole does as well on the oxides, but gives no separate first peak in the hydroxide. The heights weren't checked, and we found no measured spectrum of a film like these or of a defect.", "series": "O K edges: oxygen vacancies in amorphous In–Zn oxide (In:Zn = 5:1)", "cell": {"name": "cell 3, site 108", "atoms_with_no_defect": "In60 Zn12 O102", "side_Å": 13.24, "film's_density_g/cm³": 6.63}, "charge": "0", "metals_about_the_vacant_site_in_the_perfect_film": "In3", "atoms_within_4_Å_of_the_defect_or_described_below,_by_their_numbers_in_this_cell,_xyz_in_Å": "the vacant site: 0.00 0.00 0.00; In 58: -1.49 0.70 -0.14; In 10: 1.46 -0.16 -1.12; In 39: 0.69 -0.62 1.85; O 73: -2.03 -1.45 0.23; O 164: 2.67 -0.43 0.85; O 83: 0.45 -2.65 1.11; O 115: -1.67 1.63 1.82; O 148: 1.03 -2.18 -1.72; O 91: 1.76 1.94 -1.65; O 129: 1.23 1.41 2.52; O 166: -2.35 0.06 -2.15; O 143: -1.10 2.63 -1.54; O 72: -1.42 -1.05 2.83; In 7: -0.45 -3.34 -0.89; O 88: 0.55 0.14 -3.54; In 15: 0.23 2.13 -3.09; In 34: -0.14 3.13 2.13; Zn 62: 3.08 1.36 1.82; In 42: -1.20 -1.01 -3.56; O 171: 3.42 -0.35 -1.84; In 41: -1.87 -2.92 1.81; O 157: -3.47 1.85 -0.33; In 32: -3.34 -1.68 -1.32", "about_this_form": ["In r²SCAN this form's highest filled level lies over the conduction edge or within 0.3 eV of it, so in a larger cell the band may take its electrons."], "O": "atom 143", "is": "the most changed O within 4 Å", "neighbours_(and_how_many_O_each_metal_has)": "Zn at 2.00 Å (4 O), In at 2.11 Å (5 O), In at 2.19 Å (6 O), In at 2.41 Å (5 O)", "from_the_defect_Å": 3.24, "in_the_perfect_film": "Zn at 1.98 Å (4 O), In at 2.08 Å (5 O), In at 2.15 Å (6 O)", "moved_from_there_Å": 0.1, "initial-state_shift_in_r²SCAN_eV": 0.25, "of_which_the_change_from_the_perfect_film_eV": 0.28, "absorption_in_the_perfect_film": {"cross-section_in_Mb_at_every_0.5_eV_from_528_eV": {"r²SCAN, whole hole": "0.00 0.00 0.00 0.01 0.04 0.10 0.18 0.33 0.54 0.72 0.86 0.91 0.79 0.70 0.68 0.71 0.69 0.70 0.73 0.65 0.59 0.60 0.57 0.54 0.51 0.47 0.44 0.44 0.40 0.33 0.30 0.32 0.34 0.37 0.39 0.41 0.40 0.40 0.40 0.38 0.36", "r²SCAN, half a hole": "0.00 0.00 0.01 0.03 0.08 0.14 0.24 0.38 0.57 0.73 0.90 0.97 0.87 0.76 0.79 0.79 0.80 0.91 0.89 0.79 0.76 0.72 0.68 0.68 0.65 0.61 0.58 0.55 0.47 0.39 0.37 0.39 0.40 0.43 0.46 0.46 0.45 0.45 0.43 0.40 0.39", "LAK, whole hole": "0.00 0.00 0.00 0.01 0.04 0.10 0.19 0.35 0.54 0.70 0.86 0.93 0.79 0.68 0.66 0.69 0.69 0.69 0.69 0.62 0.56 0.57 0.55 0.51 0.48 0.45 0.43 0.43 0.39 0.32 0.29 0.31 0.34 0.36 0.39 0.40 0.40 0.40 0.39 0.37 0.35"}, "peaks_in_eV_(and_Mb)": {"r²SCAN, whole hole": "533.4 (0.91), 536.9 (0.73), 545.6 (0.41)", "r²SCAN, half a hole": "533.4 (0.97), 536.7 (0.92), 545.2 (0.46)", "LAK, whole hole": "533.4 (0.94), 536.8 (0.70), 545.6 (0.40)"}, "edge_eV": {"r²SCAN, whole hole": 531.26, "r²SCAN, half a hole": 531.05, "LAK, whole hole": 531.22}, "mean_energy_eV": {"r²SCAN, whole hole": 538.33, "r²SCAN, half a hole": 538.38, "LAK, whole hole": 538.29}}, "absorption_with_the_defect": {"cross-section_in_Mb_at_every_0.5_eV_from_528_eV": {"r²SCAN, whole hole": "0.00 0.00 0.00 0.00 0.03 0.10 0.18 0.32 0.57 0.76 0.88 0.93 0.79 0.69 0.61 0.60 0.61 0.65 0.72 0.68 0.60 0.61 0.64 0.62 0.61 0.55 0.47 0.42 0.39 0.36 0.36 0.35 0.34 0.37 0.39 0.38 0.38 0.38 0.39 0.36 0.33", "r²SCAN, half a hole": "0.00 0.00 0.01 0.04 0.10 0.15 0.26 0.45 0.65 0.78 0.92 0.98 0.90 0.75 0.70 0.70 0.72 0.81 0.84 0.78 0.76 0.77 0.75 0.78 0.76 0.65 0.58 0.53 0.48 0.46 0.43 0.41 0.43 0.44 0.43 0.43 0.43 0.45 0.41 0.38 0.37", "LAK, whole hole": "0.00 0.00 0.00 0.01 0.04 0.11 0.18 0.33 0.58 0.75 0.89 0.93 0.77 0.65 0.57 0.58 0.60 0.63 0.68 0.65 0.58 0.58 0.61 0.59 0.58 0.53 0.46 0.41 0.39 0.36 0.35 0.35 0.34 0.37 0.38 0.37 0.37 0.38 0.38 0.34 0.32"}, "peaks_in_eV_(and_Mb)": {"r²SCAN, whole hole": "533.3 (0.94), 537.1 (0.72), 538.9 (0.64), 546.9 (0.39)", "r²SCAN, half a hole": "533.4 (0.98), 536.9 (0.85), 539.7 (0.78), 546.4 (0.45)", "LAK, whole hole": "533.3 (0.94), 537.1 (0.68), 539.0 (0.61), 544.9 (0.38)"}, "edge_eV": {"r²SCAN, whole hole": 531.32, "r²SCAN, half a hole": 530.98, "LAK, whole hole": 531.28}, "mean_energy_eV": {"r²SCAN, whole hole": 538.35, "r²SCAN, half a hole": 538.34, "LAK, whole hole": 538.33}}, "change_from_the_perfect_film_eV": {"edge": {"r²SCAN, whole hole": 0.06, "r²SCAN, half a hole": -0.07, "LAK, whole hole": 0.06}, "mean energy": {"r²SCAN, whole hole": 0.02, "r²SCAN, half a hole": -0.04, "LAK, whole hole": 0.04}}, "run_times": ["r²SCAN ground state, with core levels and field gradients, in VASP, 2 runs (173 to 174 atoms): 604 to 722 s each on 16 vCPUs (AMD EPYC).", "r²SCAN single point with a core hole, and its absorption at that density, in VASP, 2 runs (173 to 174 atoms): 2,192 to 2,872 s each on 16 vCPUs (AMD EPYC, Intel Xeon).", "r²SCAN single point with half a core hole, and its absorption at that density, in VASP, 2 runs (173 to 174 atoms): 1,548 to 1,991 s each on 16 vCPUs (AMD EPYC).", "LAK single point with a core hole, and its absorption at that density, in VASP, 2 runs (173 to 174 atoms): 2,072 to 2,856 s each on 16 vCPUs (Intel Xeon).", "LAK ground state, with core levels and field gradients, in VASP, 2 runs (173 to 174 atoms): 675 to 738 s each on 16 vCPUs (Intel Xeon)."]}